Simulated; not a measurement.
{"formula": "CsPb", "space_group": "I4_1/acd", "property": "electric field gradients and quadrupole couplings", "method": {"name": "r²SCAN", "program": "dft", "known_error": "In our tests on 74 crystals, 83 quadrupole couplings of various elements lay typically 10% from the measured ones, and within 25% four times in five, though small ones can be far off."}, "notes": ["The gradients are for atoms at rest. Vzz is the tensor's principal value of largest size. A coupling is the size of eQVzz/h, for the isotope's tabulated quadrupole moment Q (Stone, IAEA, INDC(NDS)-0833, 2021). A site's number counts its element's sites in the structure's order.", "Spin–orbit coupling is left out, which can move the gradients at and beside Pb. In our tests it moved some heavy elements' by next to nothing, and Bi's in Bi₂Se₃ by over half.", "We haven't compared a gradient at Pb with measurement, so the known error doesn't cover it."], "caution": "The crystal's structure or ground state is in some doubt; see the notes after the results.", "values": {"sites": {"Cs1": {"Vzz_1e21_V_per_m2": -8.24, "asymmetry": 0.5, "isotope": "133Cs", "quadrupole_coupling_size_MHz": 0.684, "highest_NQR_line_MHz": 0.143}, "Cs2": {"Vzz_1e21_V_per_m2": 8.92, "asymmetry": 0.43, "Vzz_axis": "at right angles to c", "isotope": "133Cs", "quadrupole_coupling_size_MHz": 0.74, "highest_NQR_line_MHz": 0.156}, "Pb": {"Vzz_1e21_V_per_m2": 15.3, "asymmetry": 0.71}}}, "structure": {"origin_choice": 2, "cell": {"a": 12.432, "c": 20.295}, "sites": [["Cs", "16e", 0.1412, 0, 0.25], ["Cs", "16f", 0.1194, 0.3694, 0.125], ["Pb", "32g", 0.0616, 0.1417, 0.4293]], "relaxed_in": "r²SCAN", "starting_structure": "a calculated one from the Open Quantum Materials Database"}, "ground_state": {"method": "r²SCAN", "program": "dft", "energy_above_hull_meV_per_atom": 0, "magnetic_order": "none"}, "notes_on_the_results": {"notes": ["The remaining notes are on the crystal's structure and ground state.", "The ground state's band edges weren't searched for again with spin–orbit coupling, so its gap with that may be too wide.", "Spin–orbit coupling narrows the gap in r²SCAN little, if at all. In our tests on such compounds of Pb, Bi or Po, that gap was typically 20 to 30% narrower than HSE06's, which may itself be too wide."]}, "run_times": {"this_property": ["r²SCAN single point with electric field gradients (32 atoms, 3×3×3 k-mesh): 18 s on 16 vCPUs (AMD EPYC)."]}}